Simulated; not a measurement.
{"formula": "La2RhIn", "space_group": "Cmcm", "property": "optical response and colour of a metal", "method": {"name": "r²SCAN", "program": "dft", "known_error": "In our tests on 21 metals, its reflectance near 633 nm missed the measured one by 4 percentage points in the median, but by 19 to 28 in copper, TiN and AuAl₂, and in an earlier test by 38 in VN."}, "notes": ["The spectrum is that of independent particles, without local fields or spin–orbit coupling. The free electrons' damping isn't calculated, but taken as 0.1 eV. The transitions between bands are smeared by 0.1 eV, and their lifetimes, which would smooth peaks and dips, are left out.", "A reflectance is a flat surface's at normal incidence, and the colour is that of its mirror reflection in daylight. They and ε are means over polarisations. The film is free-standing and has that mean ε, and the sunlight is AM1.5G. The sphere is far smaller than the wavelength, and a value for a range is a mean over photon energy.", "r²SCAN misplaces the f levels of La, so the transitions from or to them are unreliable.", "The lowest plasmon is taken as the first energy at which ε₁ rises through zero with an ε₂ under 2, or under 5 if that zero is sharp. The strongest peak of energy loss can lie far higher. Over 8 eV ε₁ often grazes zero, so the plasmon can be many eV wide, and another zero could have counted. Its energy hasn't been tested against measurement."], "caution": "The crystal's structure or ground state is in some doubt; see the notes after the results.", "structure": {"cell": {"a": 4.045, "b": 15.481, "c": 7.38}, "sites": [["La", "8f", 0, 0.1423, 0.0016], ["Rh", "4c", 0, 0.3148, 0.25], ["In", "4c", 0, 0.4976, 0.25]], "relaxed_in": "r²SCAN", "starting_structure": "a calculated one from the Alexandria database"}, "values": {"unscreened_plasma_energy_of_free_electrons_eV": 3.24, "least_unscreened_plasma_energy_over_polarisations_eV": 1.88, "polarisation_of_plasmon_and_onset": "along c", "lowest_plasmon_eV": 11.54, "interband_onset_eV": null, "reflectance_percent": {"450 nm": 46, "550 nm": 47, "633 nm": 48, "650 nm": 48}, "permittivity_at_633_nm": {"ε1": 2.0, "ε2": 16}, "interband_ε2": {"0.5 eV": 60, "0.75 eV": 42, "1 eV": 31, "1.25 eV": 22, "1.5 eV": 17, "2 eV": 16, "3 eV": 12, "5 eV": 8.0}, "colour_CIELAB": {"L*": 74, "a*": 0, "b*": 1, "C*": 2}, "sunlight_absorbed_by_an_opaque_piece_percent": 46, "daylight_through_a_10_nm_film_percent": 30, "width_of_hyperbolic_range_eV": 0.0, "absorption_of_a_small_sphere_in_water_um2_per_um3": {"400 to 700 nm": 17, "700 to 1350 nm": 7.2}, "mean_interband_ε2_from_800_to_2500_nm": 32}, "ground_state": {"method": "r²SCAN", "program": "dft", "energy_above_hull_meV_per_atom": 31, "magnetic_order": "none"}, "notes_on_the_results": {"notes": ["The free electrons' plasma energy is 3.24 eV (3.5 along a, 1.9 along b and 4.0 along c). The plasmon is given for light polarised along c, where the crystal conducts best. That polarisation's ε₁ first rises through zero at 1.92 eV, but with an ε₂ of 13 that is too damped to count as a plasmon. The lowest zero that is sharp, or has little loss, is the plasmon at 11.54 eV.", "For light polarised along c, the ε₂ of the transitions between bands is already over 1 at 0.3 eV, the lowest energy that is looked at, so no onset is given. A clear window, in which it stays under 1 just above the plasmon, is looked for only where the plasmon lies under 5 eV.", "At 633 nm, depending on the polarisation, it reflects 49% along a, 48% along b and 45% along c, a contrast of 4 points.", "The absorption of a small sphere of it in water has no strong, clear peak between 0.5 and 5 eV, but rises to 66 μm² per μm³ by 5 eV. The sphere's plasmon needs ε₁ near −3.5 and a small ε₂.", "From 2.17 eV to 3.70 eV, ε₁ is negative for one polarisation and positive for another, and that is the widest of several such stretches. But to count as hyperbolic it has to be larger in size than ε₂ in both, and no such range is 0.05 eV wide. Within that stretch it comes nearest at 3.49 eV, where ε is −2.4 + 11i along a, 1.0 + 11i along b and 3.3 + 15i along c.", "The remaining notes are on the crystal's structure and ground state.", "Another structure of this formula, one built by analogy with a form of La₂RhTl, in space group Pnma, lies 26 meV per atom below the crystal."]}, "run_times": {"this_property": ["r²SCAN single point with independent-particle optics (8 atoms, 270 k-points, 175 bands, k·p interpolation between the k-points): 3.0 min on 4 vCPUs (Intel Xeon)."]}}